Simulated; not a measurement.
{"formula": "MnInAlF6", "space_group": "P312", "property": "electric field gradients and quadrupole couplings", "method": {"name": "r²SCAN+U (U = 1.7 eV on Mn)", "program": "dft", "known_error": "In our tests on 74 crystals, none a known magnet or with a U, 83 quadrupole couplings lay typically 10% from the measured ones, but small ones can be far off, and in four salts with nearly degenerate d orbitals Fe's Mössbauer splittings were mostly 1.6 to 3 times too large."}, "notes": ["The gradients are for atoms at rest. Vzz is the tensor's principal value of largest size. A coupling is the size of eQVzz/h, for the isotope's tabulated quadrupole moment Q (Stone, IAEA, INDC(NDS)-0833, 2021).", "Spin–orbit coupling is left out, which can move the gradients at and beside In. In our tests it moved some heavy elements' by next to nothing, and Bi's in Bi₂Se₃ by over half.", "The gradients are those of the magnetic state, whose order, uneven filling of the orbitals or slight distortion can give a site a gradient or an asymmetry that the structure's symmetry forbids. Where it makes a site's atoms differ, the largest is given. An NQR line leaves out the hyperfine field of that order, which would split it.", "The remaining notes are on the crystal's structure and ground state.", "In our tests on five chlorides and bromides, the gap in r²SCAN with a U was up to 1.5 eV too narrow. We have tested no fluoride, whose gap may be several eV too narrow.", "r²SCAN+U can choose the wrong magnetic order, or give one to a crystal that really has none."], "caution": "Some of these results are doubtful; see the notes after them.", "structure": {"cell": {"a": 5.339, "c": 5.838}, "sites": [["Mn", "1a", 0, 0, 0], ["In", "1d", "1/3", "2/3", 0.5], ["Al", "1e", "2/3", "1/3", 0], ["F", "6l", 0.3758, 0.065, 0.8232]], "relaxed_in": "r²SCAN+U (U = 1.7 eV on Mn)", "starting_structure": "a calculated one from the Alexandria database"}, "values": {"sites": {"Mn": {"Vzz_1e21_V_per_m2": 3.41, "asymmetry": 0.0, "isotope": "55Mn", "quadrupole_coupling_size_MHz": 27.2, "highest_NQR_line_MHz": 8.16}, "In": {"Vzz_1e21_V_per_m2": -2.38, "asymmetry": 0.0, "isotope": "115In", "quadrupole_coupling_size_MHz": 44.4, "highest_NQR_line_MHz": 7.39}, "Al": {"Vzz_1e21_V_per_m2": 0.147, "asymmetry": 0.0, "Vzz_axis": "along c", "isotope": "27Al", "quadrupole_coupling_size_MHz": 0.522, "highest_NQR_line_MHz": 0.156}, "F": {"Vzz_1e21_V_per_m2": 5.49, "asymmetry": 0.91}}}, "ground_state": {"method": "r²SCAN+U", "program": "dft", "energy_above_hull_meV_per_atom": 50, "magnetic_order": "ferromagnetic", "kind_of_order_is_decided_in_this_method": false}, "notes_on_the_results": {"notes": ["By Löwdin's projections, Al's p orbital along the axis of Vzz holds 0.37 electrons, and the two across it 0.39 each on average. These counts move charge from anions to cations, so they compare only between sites with like neighbours, and to about 0.03 electron. In our tests an imbalance of under 0.2 electron followed the gradient poorly.", "Where the asymmetry is near 1, Vzz's sign and axis say little.", "The remaining notes are on the crystal's structure and ground state.", "The magnetic order is undecided, since the lowest states are too close to rank with confidence.", "The gap depends on the order: in r²SCAN+U and on the same k-points, another state, with opposed spins and no net moment, has a gap that is 0.12 eV wider."]}, "run_times": {"this_property": ["r²SCAN+U single point with electric field gradients (9 atoms, 392 k-points, spin-polarised): 44 s on 4 vCPUs (AMD EPYC).", "r²SCAN+U single point (9 atoms, 392 k-points, spin-polarised): 48 s on 4 vCPUs (AMD EPYC).", "Together these used 6.1 vCPU-minutes."]}}